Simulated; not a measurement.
{"formula": "La5SeS4", "space_group": "Immm", "property": "plasma frequency and Fermi velocity", "method": {"name": "r²SCAN+rVV10", "program": "The DFT code and BoltzTraP2 26.3.1", "known_error": "In our tests on 28 metals, its plasma frequencies missed the measured ones by 13% in the median and were mostly too high, most of all in the magnets Fe and FeSn, at 1.7 and 2.6 times the measured."}, "notes": ["BoltzTraP2 interpolated the bands from 2645 irreducible k-points. The sums over the Fermi surface are at 300 K, without spin–orbit coupling. The plasma frequency is Drude's, unscreened. All electrons are taken to have one mean free path λ, which isn't calculated. Correlations that make electrons heavier are left out."], "values": {"plasma_frequency_eV": 5.28, "rms_fermi_velocity_1e5_m_per_s": 6.83, "resistivity_times_mean_free_path_1e-16_ohm_m2": 12.9, "lowest_plasma_frequency_eV": 5.11, "highest_plasma_frequency_eV": 5.53, "resistivity_times_mean_free_path_along_best_axis_1e-16_ohm_m2": 12.0, "resistivity_times_mean_free_path_along_worst_axis_1e-16_ohm_m2": 13.6}, "structure": {"cell": {"a": 4.174, "b": 5.913, "c": 20.914}, "sites": [["La", "2a", 0, 0, 0], ["La", "4i", 0, 0, 0.1997], ["La", "4i", 0, 0, 0.3953], ["Se", "2d", 0.5, 0, 0.5], ["S", "4j", 0.5, 0, 0.1001], ["S", "4j", 0.5, 0, 0.2981]], "relaxed_in": "r²SCAN+rVV10", "starting_structure": "a calculated one from the Alexandria database"}, "ground_state": {"method": "r²SCAN+rVV10", "program": "dft", "energy_above_hull_meV_per_atom": 7, "magnetic_order": "none"}, "notes_on_the_results": {"notes": ["The plasma frequency is 5.53 eV along b, 5.17 along a and 5.11 along c, with a root mean square of 5.28. On their own k-mesh, these sums have 0.59 states per eV and atom at the Fermi level.", "The resistivity times λ is 12.0 × 10⁻¹⁶ Ω m² along b, 13.3 along a and 13.6 along c, with a harmonic mean of 12.9."]}, "run_times": {"this_property": ["r²SCAN+rVV10 single point with band energies, 10 runs (10 atoms, 240 k-points): from 11 s (bands at 65 k-points) to 44 s (bands at 1,323 k-points) on 16 vCPUs (AMD EPYC), summing to 4.2 min.", "BoltzTraP2, band interpolation and Boltzmann transport, 5 runs (10 atoms, 7 bands): from 7 s (65 irreducible k-points) to 47 s (2,645 irreducible k-points) on 4 vCPUs (Intel Xeon), summing to 83 s.", "Together these used 72 vCPU-minutes."]}}